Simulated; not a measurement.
{"formula": "Ca2CuO2F2", "space_group": "I4/mmm", "property": "relaxed structure and formation energy", "method": {"name": "r²SCAN", "program": "dft", "known_error": "On oxides and halides in our tests, it missed measured formation enthalpies by 0.07 eV per atom and volumes by 1% on average. Its competing phases and elements may have used one too. Put on one zero, their energies agreed within 0.13 meV per atom in nine of ten, but about one magnetic run in fifty ended in another state."}, "notes": ["A learned potential took the relaxation's first steps, and DFT finished it. No distortion of lower symmetry was looked for, except any that an order of spins or orbitals brings, so the crystal may be unstable against one.", "The hull is built from a list of measured and predicted phases of these elements, in the same method. Most of those were relaxed by a learned potential and then loosely by DFT, which in a few left the potential's cell as it was.", "In our tests the cohesive energies of 22 transition metals missed by 0.4 eV per atom on average, and a compound carries its elements' errors in proportion.", "The formation energy is relative to fcc Ca, fcc Cu, O₂ molecules and F₂ molecules.", "Our list of phases has no other structure of this formula, so none was compared.", "Its gap is called direct or indirect in the zone of the magnetic cell, which is twice as large as the crystal's primitive cell and folds its bands.", "r²SCAN can choose the wrong magnetic order, or give one to a crystal that really has none."], "caution": "Some of these results are doubtful; see the notes after them.", "structure": {"cell": {"a": 3.839, "c": 11.778}, "sites": [["Ca", "4e", 0, 0, 0.365], ["Cu", "2a", 0, 0, 0], ["O", "4c", 0, 0.5, 0], ["F", "4d", 0, 0.5, 0.25]], "relaxed_in": "r²SCAN", "before_relaxation": {"source": "a calculated one, made by putting other elements into a structure from the Materials Project or the Crystallography Open Database and relaxing it with the learned potential PET-OMat", "space_group": "I4/mmm", "cell": {"a": 3.881, "c": 11.949}, "sites": [["Ca", "4e", 0, 0, 0.365], ["Cu", "2a", 0, 0, 0], ["O", "4c", 0, 0.5, 0], ["F", "4d", 0, 0.5, 0.25]]}}, "values": {"formation_energy_eV_per_atom": -2.956, "energy_above_hull_meV_per_atom": 13, "cohesive_energy_eV_per_atom": 5.17, "band_gap_eV": 0.29, "gap_is_direct": false, "least_direct_gap_eV": 1.27, "density_g_per_cm3": 4.09, "volume_Å3_per_atom": 12.4, "magnetic_order": "antiferromagnetic", "kind_of_order_is_decided_in_this_method": true, "net_moment_μB_per_formula_unit": 0.0, "dimensions_of_bonding": 3, "is_polar": false, "nearest_neighbours_Å": {"Cu–O": 1.92, "Ca–F": 2.35}, "neighbours": {"Ca": "4 F at 2.35 Å and 4 O at 2.49 Å [CaF₄O₄ cube]", "Cu": "4 O at 1.92 Å [CuO₄ square]", "O": "2 Cu at 1.92 Å (180° apart) and 4 Ca at 2.49 Å", "F": "4 Ca at 2.35 Å"}, "shortest_distances_of_other_pairs_Å": {"Ca–Cu": 3.15, "Ca–Ca": 3.18, "Cu–Cu": 3.84}, "lowest_mixture_of_other_formulas": [{"formula": "CaF2", "space_group": "Fm-3m", "share_of_atoms": 0.429, "formation_energy_eV_per_atom": -4.245, "structure_is_from": "the Materials Project"}, {"formula": "Ca2CuO3", "space_group": "Immm", "share_of_atoms": 0.343, "formation_energy_eV_per_atom": -2.418, "structure_is_from": "the Materials Project"}, {"formula": "CaCu3O4", "space_group": "Pm-3n", "share_of_atoms": 0.229, "formation_energy_eV_per_atom": -1.402, "structure_is_from": "the Materials Project"}], "energy_above_that_mixture_meV_per_atom": 13}, "notes_on_the_results": {"notes": ["Through its 4 O and 4 F, Ca shares a face with 1 Ca, edges with 8 Ca and 4 Cu, and corners with 4 Ca. Through its 4 O, Cu shares edges with 8 Ca, and corners with 4 Cu (Cu–O–Cu 180°).", "Without a U, the gap in r²SCAN of a compound with moments on an open d shell can be several times too narrow."]}, "run_times": {"relaxation_and_ground_state": ["The learned potential PET-MAD, first guess at the structure, which DFT may not use (7 atoms): 15 s on 4 vCPUs (AMD EPYC).", "r²SCAN single point, 12 runs: from 8 s (7 atoms, 288 k-points, light settings) to 25 s (7 atoms, 972 k-points, spin-polarised) on 4 vCPUs (AMD EPYC), summing to 3.0 min.", "r²SCAN single point, 2 runs (14 atoms, spin-polarised): 7 s (144 k-points, light settings) and 12 s (256 k-points) on 16 vCPUs (AMD EPYC).", "r²SCAN relaxation, 4 runs (spin-polarised): from 7 s (7 atoms, 512 k-points, 5 steps) to 17 s (14 atoms, 256 k-points, 5 steps) on 16 vCPUs (AMD EPYC), summing to 41 s.", "r²SCAN single point with band energies, 2 runs (14 atoms, 256 k-points, spin-polarised): 12 s (bands at 25 k-points) and 19 s (bands at 133 k-points) on 16 vCPUs (AMD EPYC).", "Together these used 37 vCPU-minutes."]}}